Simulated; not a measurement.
{"formula": "Ca2Sb2S5", "space_group": "P2_1/c", "property": "point defect", "of": {"defect": "interstitial H"}, "method": {"name": "r²SCAN+rVV10 supercell at one k-point, searched from several starting structures in PBEsol, corrected for its size, and set against HSE06's band edges", "program": "VASP 6.6.1, with our DFT code for the band edges and the permittivity, and pydefect 0.10.1 for the correction", "known_error": "Hydrogen's levels were 0.07 eV from measured ones on average in eight semiconductors; formation energies were 0.5 eV off for Schottky and Frenkel pairs, nearly all in halides, and a like calculation of neutral oxygen vacancies was 0.8 eV off."}, "notes": ["Charges from +1 to −1 were calculated, in a supercell of 72 atoms whose images lie 11.4 Å apart. There, at one mean-value k-point, away from Γ, VASP relaxed eleven defect structures with PBEsol, and then, with r²SCAN+rVV10, the best at each charge that the defect held. A relaxation stops, often at its first step in the second functional, once it is predicted to gain under 4 meV more in the first or 8 meV in the second, and that gain is counted. One that runs out of steps may have up to 50 meV left. The size correction (after Kumagai and Oba) uses a static permittivity of 12.1 to 19.0 by axis.", "H₂ is taken as no richer than at 1000 K and 1 bar, and all else is at 0 K. Steam and hydrogen's other gaseous compounds are counted only as solids at 0 K, so in a crystal that hydrogen reduces easily the true formation energy is higher.", "Only its likeliest places were calculated, so a lower one may have been missed. Only the nearest neighbours are listed, so longer bonds may be left out.", "The remaining notes are on the crystal's structure and ground state.", "The gap in r²SCAN+rVV10 is typically 20 to 30% too narrow, by our tests."], "structure": {"cell": {"a": 15.04, "b": 5.689, "c": 11.33, "beta": 111.17}, "sites": [["Ca", "4e", 0.1059, 0.2211, 0.3068], ["Ca", "4e", 0.3342, 0.231, 0.1672], ["Sb", "4e", 0.124, 0.7421, 0.5721], ["Sb", "4e", 0.3846, 0.6596, 0.9467], ["S", "4e", 0.0976, 0.7225, 0.2754], ["S", "4e", 0.1209, 0.191, 0.0633], ["S", "4e", 0.2983, 0.7309, 0.1581], ["S", "4e", 0.3044, 0.2206, 0.4033], ["S", "4e", 0.4998, 0.0111, 0.6534]], "relaxed_in": "r²SCAN+rVV10", "starting_structure": "a measured one from the Crystallography Open Database"}, "values": {"host_band_gap_eV": 2.14, "stable_charges": [1, -1], "transition_levels": [{"charges": "+1/-1", "above_valence_band_eV": 1.19, "below_conduction_band_eV": 0.95}], "formation_energy_with_fermi_level_at_valence_band_top_eV": {"+1": 0.38, "-1": 2.76}, "formation_energy_with_fermi_level_in_mid_gap_eV": 1.45, "growth_for_these_energies": {"favours_the_defect": "most", "chemical_potentials_from_elements_at_0_K_eV": {"H": -0.71}, "in_equilibrium_with": ["H₂ gas at 1000 K and 1 bar"]}}, "ground_state": {"method": "r²SCAN+rVV10", "program": "our DFT code", "energy_above_hull_meV_per_atom": 1, "magnetic_order": "none"}, "notes_on_the_results": {"notes": ["Aligned by the mean electrostatic potential, HSE06's valence-band top lies 0.21 eV below r²SCAN+rVV10's, and its conduction-band bottom 0.21 eV above r²SCAN+rVV10's, whose gap is 1.72 eV with the supercell's settings. These values leave out spin–orbit coupling, which narrows the ground state's gap by 0.05 eV. Unless it is said below, a deep level stays put while those edges move, so its depth changes by that edge's shift.", "The level (+1/−1) takes more than one electron at once (negative U), and there the charge 0 lies 0.41 eV higher with its electron self-trapped (and its self-interaction taken out).", "At a charge of +1, it has 1 S at 1.38 Å. At a charge of −1, it has 1 Sb at 1.86 Å.", "The following capture's numbers are only for information, and aren't settled, since one of its two states is never stable. At a charge of 0 the defect can capture a hole from the valence-band top, which frees 1.60 eV. The atoms then move, by 5.7 amu^½ Å in mass-weighted distance, and give 0.78 eV to phonons, so the emission peaks at 0.82 eV. Of that relaxation, 0.14 eV is the correction for the cell's size, mostly for the ions' polarisation beyond it. The motion and its forces are only those within the cell. By the forces that set off that motion, the phonons' mean energy is 29 meV, and so the Huang–Rhys factor is 27. That makes the band 0.35 eV wide at half its height in the cold, and 0.50 eV at 300 K. The two states' parabolas cross 0.21 eV up, which is the classical barrier to capture without light. Any error in HSE06's gap passes into these energies. This capture is at the level (+1/0), 1.60 eV above the valence-band top and 0.54 eV below the conduction-band bottom. That isn't among the levels above, since the state at a charge of 0 misses being stable by 0.41 eV where it comes nearest. In that state the electron traps itself. 48% of its orbital is on one Sb, with 11% on one S nearby. The Sb's 4 bonds to S, of 2.43 to 2.98 Å, lengthen by between 0.03 and 0.47 Å. The Sb moves 0.22 Å relative to those neighbours.", "With the Fermi level at the valence-band top, the formation energy is 1.98 eV at a charge of 0. By these runs that charge is never stable."]}, "run_times": {"this_property": ["Our DFT code, r²SCAN single point (36 atoms, 12 k-points): 28 s on 4 vCPUs (AMD EPYC).", "Our DFT code, r²SCAN single point (36 atoms, 48 k-points): 23 s on 16 vCPUs (AMD EPYC).", "Our DFT code, r²SCAN single point with band energies, 6 runs (36 atoms, 12 k-points): from 13 s (bands at 10 k-points) to 52 s (bands at 60 k-points) on 16 vCPUs (AMD EPYC), summing to 2.6 min.", "Our DFT code, HSE06 single point with band energies (36 atoms, 12 k-points, bands at 2 k-points): 3.6 min on 32 vCPUs (Intel Xeon).", "Our DFT code, r²SCAN single point with band energies (36 atoms, 30 k-points, bands at 4 k-points): 25 s on 16 vCPUs (Intel Xeon).", "Our DFT code, r²SCAN DFPT Γ-point phonons, permittivity and Born charges with their ground state (36 atoms, 18 k-points): 92 min on 16 vCPUs (Intel Xeon).", "pydefect, finite-size charge corrections, 16 runs: 2 to 3 s each on 4 vCPUs (AMD EPYC), summing to 37 s.", "Its runs, timed or not, include those on the perfect crystal, and any on an element, but not those behind its hull of competing phases."]}}